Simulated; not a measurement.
{"formula": "K2AgSn3S8", "space_group": "R3m", "property": "Mössbauer parameters", "of": {"nucleus": "119Sn"}, "method": {"name": "r²SCAN+rVV10", "program": "dft", "known_error": "In our tests its isomer shifts missed 27 measured ones by 0.12 mm/s on average, and its splittings were typically a quarter off, and too large for tin(II)."}, "notes": ["The parameters are for atoms at rest. Velocities are for the γ ray of 23.87 keV. The splitting has the sign of eQVzz, for the excited level's tabulated quadrupole moment Q of −132 mb (Stone, IAEA, INDC(NDS)-0833, 2021).", "The hyperfine field rests on the calculated magnetic order, leaves out its orbital and dipolar parts, and isn't given as a value. At Sb in Pd₂MnSb it was 15% too large (Phys. Rev. C 13, OSTI 7362589).", "The isomer shift is against CaSnO₃ or SnO₂, from the density at the nucleus by a straight line that is fitted to the measured shifts of 27 sites. How well it ranks similar crystals hasn't been tested.", "Spin–orbit coupling is left out, which can move the gradients at and beside Sn. In our tests it moved some heavy elements' by next to nothing, and Bi's in Bi₂Se₃ by over half.", "The gradients are those of the magnetic state, whose order, uneven filling of the orbitals or slight distortion can give a site a gradient or an asymmetry that the structure's symmetry forbids.", "The remaining notes are on the crystal's structure and ground state.", "r²SCAN+rVV10 can give a metal moments that are too large, or that the real one lacks, and can choose the wrong order."], "caution": "The crystal's structure or ground state is in some doubt; see the notes after the results.", "values": {"sites": {"Sn": {"isomer_shift_mm_per_s": 1.1, "quadrupole_splitting_mm_per_s": -0.41, "Vzz_1e21_V_per_m2": 4.99, "asymmetry": 0.07, "Vzz_axis": "towards a neighbouring S", "contact_hyperfine_field_T": null}}}, "structure": {"cell": {"a": 7.436, "c": 23.727}, "sites": [["K", "3a", 0, 0, 0], ["K", "3a", 0, 0, 0.3511], ["Ag", "3a", 0, 0, 0.5026], ["Sn", "9b", 0.164, 0.836, 0.8324], ["S", "3a", 0, 0, 0.2257], ["S", "3a", 0, 0, 0.7683], ["S", "9b", 0.1612, 0.8388, 0.1062], ["S", "9b", 0.1721, 0.8279, 0.5603]], "relaxed_in": "r²SCAN+rVV10", "starting_structure": "a calculated one from the Alexandria database"}, "ground_state": {"method": "r²SCAN+rVV10", "program": "dft", "energy_above_hull_meV_per_atom": 51, "magnetic_order": "antiferromagnetic", "kind_of_order_is_decided_in_this_method": false}, "notes_on_the_results": {"notes": ["At Sn the calculation gives a contact hyperfine field of size 4.2 T.", "By Löwdin's projections, Sn's valence shell holds 1.16 s and 1.98 p electrons, of which the p orbital along the axis of Vzz holds 0.64 electrons, and the two across it 0.67 each on average. These counts move charge from anions to cations, so they compare only between sites with like neighbours, and to about 0.03 electron. In our tests an imbalance of under 0.2 electron followed the gradient poorly. In a few test crystals an s electron was worth about +3.6 mm/s of shift, and a p electron −0.4.", "The remaining notes are on the crystal's structure and ground state.", "The magnetic order is undecided, since the lowest states are too close to rank with confidence. The spins lie 7.4 Å or more apart and hardly couple, so they would be paramagnetic at all but the lowest temperatures.", "The Ag ions lie on a symmetry axis and, by a rough count from the net moment, may have their d level partly filled. Uniform strains that split it led to no clearly lower state, but no run started from a Jahn–Teller distortion that alternates from ion to ion. So r²SCAN+rVV10 could have missed a gap that needs such a distortion, or an order of the orbitals or charges.", "The ground state's Fermi level lies about 0.3 eV below a gap of about 0.6 eV, with 2 holes between them for every 28 atoms."]}, "run_times": {"this_property": ["r²SCAN+rVV10 single point with electric field gradients, 2 runs (28 atoms, spin-polarised): 74 s (100 k-points) and 2.6 min (196 k-points) on 16 vCPUs (Intel Xeon).", "r²SCAN+rVV10 single point (28 atoms, 200 k-points, spin-polarised): 2.5 min on 16 vCPUs (Intel Xeon).", "Together these used 1.7 vCPU-hours."]}}